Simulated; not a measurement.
{"formula": "Ni15AlSn4", "space_group": "P4/mmm", "property": "plasma frequency and Fermi velocity", "method": {"name": "r²SCAN", "program": "The DFT code and BoltzTraP2 26.3.1", "known_error": "In our tests on 28 metals, its plasma frequencies missed the measured ones by 13% in the median and were mostly too high, most of all in the magnets Fe and FeSn, at 1.7 and 2.6 times the measured."}, "notes": ["BoltzTraP2 interpolated the bands from 546 irreducible k-points. The sums over the Fermi surface are at 300 K, without spin–orbit coupling. The plasma frequency is Drude's, unscreened. All electrons are taken to have one mean free path λ, which isn't calculated. Correlations that make electrons heavier are left out.", "These are the figures of the magnetic order that is given, and can change much with that order."], "caution": "The crystal's structure or ground state is in some doubt; see the notes after the results.", "structure": {"cell": {"a": 3.666, "c": 18.21}, "sites": [["Ni", "1a", 0, 0, 0], ["Ni", "2e", 0, 0.5, 0.5], ["Ni", "2g", 0, 0, 0.1949], ["Ni", "2g", 0, 0, 0.3981], ["Ni", "4i", 0, 0.5, 0.0915], ["Ni", "4i", 0, 0.5, 0.2962], ["Al", "1c", 0.5, 0.5, 0], ["Sn", "2h", 0.5, 0.5, 0.194], ["Sn", "2h", 0.5, 0.5, 0.3981]], "relaxed_in": "r²SCAN", "starting_structure": "a calculated one from the Alexandria database"}, "values": {"plasma_frequency_eV": 1.81, "rms_fermi_velocity_1e5_m_per_s": 1.73, "resistivity_times_mean_free_path_1e-16_ohm_m2": 31.2, "lowest_plasma_frequency_eV": 1.41, "highest_plasma_frequency_eV": 1.98, "resistivity_times_mean_free_path_along_best_axis_1e-16_ohm_m2": 25.6, "resistivity_times_mean_free_path_along_worst_axis_1e-16_ohm_m2": 54.8, "spin_polarisation_of_current_percent": 26}, "ground_state": {"method": "r²SCAN", "program": "dft", "energy_above_hull_meV_per_atom": 10, "magnetic_order": "ferromagnetic", "kind_of_order_is_decided_in_this_method": false}, "notes_on_the_results": {"notes": ["The plasma frequency is 1.98 eV in the ab plane and 1.41 along c, with a root mean square of 1.81.", "The resistivity times λ is 25.6 × 10⁻¹⁶ Ω m² in the ab plane and 54.8 along c, with a harmonic mean of 31.2.", "The mean plasma frequency is 1.44 eV for the majority spin and 1.10 eV for the minority spin, which add in squares. In these sums the two spins have 0.12 and 0.39 states per eV and atom, with root-mean-square velocities of 2.81 and 1.20 × 10⁵ m/s. With one relaxation time, the current's spin polarisation is 26%, in favour of the majority spin.", "The remaining notes are on the crystal's structure and ground state.", "The magnetic order is undecided, since the lowest states are too close to rank with confidence. DFT often gives a metal weak moments that the real one lacks, so this one's may not be real."]}, "run_times": {"this_property": ["r²SCAN single point with band energies, 12 runs (20 atoms, 900 k-points, spin-polarised): from 38 s (bands at 45 k-points) to 3.4 min (bands at 182 k-points) on 16 vCPUs, summing to 23 min.", "BoltzTraP2, band interpolation and Boltzmann transport, 4 runs (20 atoms): from 6 s (37 bands, 45 irreducible k-points) to 9 s (38 bands, 546 irreducible k-points) on 4 vCPUs (AMD EPYC), summing to 28 s.", "Together these used 6.3 vCPU-hours."]}}